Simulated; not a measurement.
{"formula": "La2RhSi3", "space_group": "Fmmm", "property": "optical response and colour of a metal", "method": {"name": "r²SCAN", "program": "dft", "known_error": "In our tests on 21 metals, its reflectance near 633 nm missed the measured one by 4 percentage points in the median, but by 19 to 28 in copper, TiN and AuAl₂, and in an earlier test by 38 in VN."}, "notes": ["The spectrum is that of independent particles, without local fields or spin–orbit coupling. The free electrons' damping isn't calculated, but taken as 0.1 eV. The transitions between bands are smeared by 0.1 eV, and their lifetimes, which would smooth peaks and dips, are left out.", "A reflectance is a flat surface's at normal incidence, and the colour is that of its mirror reflection in daylight. They and ε are means over polarisations. The film is free-standing and has that mean ε, and the sunlight is AM1.5G. The sphere is far smaller than the wavelength, and a value for a range is a mean over photon energy.", "r²SCAN misplaces the f levels of La, so the transitions from or to them are unreliable.", "The lowest plasmon is taken as the first energy at which ε₁ rises through zero with an ε₂ under 2, or under 5 if that zero is sharp. The strongest peak of energy loss can lie far higher. Over 8 eV ε₁ often grazes zero, so the plasmon can be many eV wide, and another zero could have counted. Its energy hasn't been tested against measurement."], "caution": "The crystal's structure or ground state is in some doubt; see the notes after the results.", "structure": {"cell": {"a": 8.32, "b": 8.723, "c": 14.378}, "sites": [["La", "8f", 0.25, 0.25, 0.25], ["La", "8h", 0, 0.2482, 0], ["Rh", "8i", 0, 0, 0.1666], ["Si", "8i", 0, 0, 0.3335], ["Si", "16n", 0.2494, 0, 0.4165]], "relaxed_in": "r²SCAN", "starting_structure": "a calculated one from the Alexandria database"}, "values": {"unscreened_plasma_energy_of_free_electrons_eV": 1.87, "least_unscreened_plasma_energy_over_polarisations_eV": 1.67, "polarisation_of_plasmon_and_onset": "along b", "lowest_plasmon_eV": 14.06, "interband_onset_eV": null, "reflectance_percent": {"450 nm": 44, "550 nm": 48, "633 nm": 50, "650 nm": 50}, "permittivity_at_633_nm": {"ε1": 6.9, "ε2": 19}, "interband_ε2": {"0.5 eV": 49, "0.75 eV": 35, "1 eV": 23, "1.25 eV": 17, "1.5 eV": 17, "2 eV": 19, "3 eV": 15, "5 eV": 11}, "colour_CIELAB": {"L*": 75, "a*": 0, "b*": 3, "C*": 4}, "sunlight_absorbed_by_an_opaque_piece_percent": 51, "daylight_through_a_10_nm_film_percent": 25, "width_of_hyperbolic_range_eV": 0.0, "absorption_of_a_small_sphere_in_water_um2_per_um3": {"400 to 700 nm": 13, "700 to 1350 nm": 5.6}, "mean_interband_ε2_from_800_to_2500_nm": 27}, "ground_state": {"method": "r²SCAN", "program": "dft", "energy_above_hull_meV_per_atom": 7, "magnetic_order": "none"}, "notes_on_the_results": {"notes": ["The free electrons' plasma energy is 1.87 eV (1.8 along a, 2.1 along b and 1.7 along c). The plasmon is given for light polarised along b, where the crystal conducts best. That polarisation's ε₁ first rises through zero at 0.25 eV, but with an ε₂ of 76 that is too damped to count as a plasmon. The lowest zero that is sharp, or has little loss, is the plasmon at 14.06 eV.", "For light polarised along b, the ε₂ of the transitions between bands is already over 1 at 0.3 eV, the lowest energy that is looked at, so no onset is given. A clear window, in which it stays under 1 just above the plasmon, is looked for only where the plasmon lies under 5 eV.", "At 633 nm, by axis, ε is 0.10 + 21i along a, 14 + 13i along b and 6.7 + 24i along c. Depending on the polarisation, it reflects 55% along a, 42% along b and 53% along c, a contrast of 13 points.", "The absorption of a small sphere of it in water has no strong, clear peak between 0.5 and 5 eV, but rises to 46 μm² per μm³ by 5 eV. The sphere's plasmon needs ε₁ near −3.5 and a small ε₂.", "From 4.72 eV to 5.78 eV, ε₁ is negative for one polarisation and positive for another, and that is the widest of several such stretches. But to count as hyperbolic it has to be larger in size than ε₂ in both, and no such range is 0.05 eV wide. Within that stretch it comes nearest at 5.28 eV, where ε is −3.7 + 9.2i along a, 2.1 + 9.0i along b and −2.1 + 9.1i along c.", "The remaining notes are on the crystal's structure and ground state.", "The crystal lies 7 meV per atom above another structure of this formula, one from the Materials Project in space group P6/mmm."]}, "run_times": {"this_property": ["r²SCAN single point with independent-particle optics (12 atoms, 243 k-points, 184 bands, k·p interpolation between the k-points): 3.2 min on 4 vCPUs (Intel Xeon)."]}}